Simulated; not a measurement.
{"conductor": "Al3Sc (L12)", "space_group": "Pm-3m (221)", "shape": "a free-standing (111) film", "atoms_in_the_bare_cut's_repeat": "Al9Sc3", "nominal_thickness_nm_at_r²SCAN's_lattice": 0.71, "series": ["The (111) films of Al3Sc (L12)", "Conductors' bare films of about 0.7 nm in thickness"], "about": "The ballistic conductance counts the channels that are open along the current, with the atoms at rest. It's the most that this perfect periodic structure could pass, with ideal contacts, and isn't a resistivity: a real line conducts far less once it's longer than a mean free path, and roughness can scatter its surface's states most.", "method": "Plane-wave PAW DFT in VASP, in r²SCAN, PBEsol and RPBE, at 450 eV, with the datasets Al and Sc_sv, about 15 Å of vacuum and no dipole correction. The structure is r²SCAN's, and in PBEsol and RPBE it's scaled evenly to that method's own bulk volume, without being relaxed again. The self-consistent run, which gives the work function, has a Gaussian smearing of 0.06 eV, and k-points that span 60 Å or more. In its fixed potential we took the bands and their slopes at 318 k-points in r²SCAN, on a mesh that is 3 times as fine near the Fermi level. Our own script then continued each level linearly across its cell of that mesh, found the chemical potential at 300 K, and averaged the number of open channels over the electrons' energies. The bulk's values are calculated likewise, along the same direction. The nominal thickness is that of a layer that holds the conductor's atoms at the bulk's mean volume for an atom. The excess energy is at 0 K, over as much of the bulk crystal as its atoms make. 1 fΩ m² is 10⁻¹⁵ Ω m², and one quantum is 77.5 µS.", "structure_found_by": "It's a flat cut through the crystal. It keeps r²SCAN's bulk lattice along its plane, in the shortest repeat. PBEsol relaxed all its atoms, both as cut and from a shaken start with no symmetry. The shaken one ended no lower, to within 5 meV, so r²SCAN then relaxed the other. Longer repeats and other packings weren't searched, so it needn't be the lowest form, and a real film might reconstruct or break up. r²SCAN's relaxation has 0.1 eV of smearing, and k-points that span 40 Å or more. With those it also tried a start with parallel moments and one with mixed signs. No moment of 0.1 μB stayed that lowers the cell by 3 meV, so the final runs start with no spin.", "tests": "Our sums gave free electrons' exact conductance within 1% in one, two and three dimensions, but they can miscount at a node or a small gap, usually upwards, unless the mesh there is very fine. Several metals' bulk conductances are within about 1% of those that a second code, our DFT code, gave by another method, and CoSi's and CuAl2's within 3%. A finer mesh moved most tested bulks' by at most about 1%. In seven films, of Cu, Ru, Mo, NiAl, MoP, CoSi and NbAs, a cutoff of 600 eV, 5 Å more vacuum, denser k-points or a finer mesh for the bands moved r²SCAN's conductance by at most 1.1%, its excess energy by 0.4% and its work function by 0.03 eV (0.7%). ", "lab_check": "The conductance hasn't been checked against measurements. The work functions missed our check, on 24 clean faces of ten elements, in films of 1.5 nm or more, against Derry, Kern and Worth's recommended values (as arXiv:1902.07811 quotes them). On average r²SCAN's were 0.28 eV (5.9%) off, PBEsol's 0.20 eV (4.2%) and RPBE's 0.41 eV (8.7%), mostly too low, where our mark was 5%. Their changes between faces were 38 to 43% off, against a mark of 35%, though about 89% had the right sign.", "doubts": ["Some of these results are doubtful; see the notes after them."], "results": {"r²SCAN": {"ballistic_conductance_along": {"[10-1]": {"in_quanta_of_2e2_over_h_per_nm_of_width": 2.51, "per_area_of_the_cross_section_per_fOhm_m2": 0.274, "the_bulk's_per_fOhm_m2": 0.571, "over_the_bulk's": 0.48, "quanta_with_the_chemical_potential_shifted_by_eV": {"-0.2": 4.5, "-0.1": 2.57, "+0.1": 4.2, "+0.2": 5.44}, "conductivity_over_the_bulk's_if_all_states_had_one_lifetime": 0.176}, "[1-21]": {"in_quanta_of_2e2_over_h_per_nm_of_width": 2.48, "per_area_of_the_cross_section_per_fOhm_m2": 0.272, "the_bulk's_per_fOhm_m2": 0.562, "over_the_bulk's": 0.483, "quanta_with_the_chemical_potential_shifted_by_eV": {"-0.2": 4.42, "-0.1": 2.5, "+0.1": 4.15, "+0.2": 5.31}, "conductivity_over_the_bulk's_if_all_states_had_one_lifetime": 0.176}}, "density_of_states_at_the_chemical_potential_per_eV_and_atom_of_the_conductor": 0.415, "the_bulk's_density_of_states": 0.291, "work_function_eV": 4.24, "excess_energy_eV_per_atom": 0.416, "excess_energy_per_nominal_surface_J_m2": 1.38}, "PBEsol": {"lengths_scaled_by": 0.9967, "ballistic_conductance_along": {"[10-1]": {"in_quanta_of_2e2_over_h_per_nm_of_width": 2.53, "per_area_of_the_cross_section_per_fOhm_m2": 0.278, "the_bulk's_per_fOhm_m2": 0.576, "over_the_bulk's": 0.482, "quanta_with_the_chemical_potential_shifted_by_eV": {"-0.2": 4.93, "-0.1": 2.62, "+0.1": 4.46, "+0.2": 5.34}, "conductivity_over_the_bulk's_if_all_states_had_one_lifetime": 0.176}, "[1-21]": {"in_quanta_of_2e2_over_h_per_nm_of_width": 2.51, "per_area_of_the_cross_section_per_fOhm_m2": 0.276, "the_bulk's_per_fOhm_m2": 0.567, "over_the_bulk's": 0.487, "quanta_with_the_chemical_potential_shifted_by_eV": {"-0.2": 4.87, "-0.1": 2.56, "+0.1": 4.41, "+0.2": 5.22}, "conductivity_over_the_bulk's_if_all_states_had_one_lifetime": 0.176}}, "density_of_states_at_the_chemical_potential_per_eV_and_atom_of_the_conductor": 0.49, "the_bulk's_density_of_states": 0.31, "work_function_eV": 4.25, "excess_energy_eV_per_atom": 0.429, "excess_energy_per_nominal_surface_J_m2": 1.43}, "RPBE": {"lengths_scaled_by": 1.0122, "ballistic_conductance_along": {"[10-1]": {"in_quanta_of_2e2_over_h_per_nm_of_width": 2.76, "per_area_of_the_cross_section_per_fOhm_m2": 0.298, "the_bulk's_per_fOhm_m2": 0.562, "over_the_bulk's": 0.531, "quanta_with_the_chemical_potential_shifted_by_eV": {"-0.2": 5.17, "-0.1": 2.89, "+0.1": 4.35, "+0.2": 5.15}, "conductivity_over_the_bulk's_if_all_states_had_one_lifetime": 0.199}, "[1-21]": {"in_quanta_of_2e2_over_h_per_nm_of_width": 2.73, "per_area_of_the_cross_section_per_fOhm_m2": 0.295, "the_bulk's_per_fOhm_m2": 0.556, "over_the_bulk's": 0.531, "quanta_with_the_chemical_potential_shifted_by_eV": {"-0.2": 5.12, "-0.1": 2.82, "+0.1": 4.31, "+0.2": 5.01}, "conductivity_over_the_bulk's_if_all_states_had_one_lifetime": 0.199}}, "density_of_states_at_the_chemical_potential_per_eV_and_atom_of_the_conductor": 0.489, "the_bulk's_density_of_states": 0.328, "work_function_eV": 4.08, "excess_energy_eV_per_atom": 0.353, "excess_energy_per_nominal_surface_J_m2": 1.15}}, "agreement_on_the_conductance_per_area": {"[10-1]": {"range_across_methods_as_percent_of_their_mean": 8, "it_is": "below the bulk's in every method"}, "[1-21]": {"range_across_methods_as_percent_of_their_mean": 8, "it_is": "below the bulk's in every method"}}, "inside_the_film": {"about": "In r²SCAN. The shares of the conductance along [10-1] weigh each state by its projections on the atoms' spheres, which favour d orbitals.", "layers": 3, "spacings_of_the_top_layers_in_the_bulk_and_here_A": [[2.359, 2.42], [2.359, 2.42]], "percent_of_the_conductance_by_layer_from_the_top": [["Al3Sc", 32.6], ["Al3Sc", 34.8], ["Al3Sc", 32.6]]}, "structure_in_r²SCAN": {"repeat_A": [[5.7793, 0.0, 0.0], [2.8897, 5.0051, 0.0]], "currents'_directions": {"[10-1]": [1.0, 0.0, 0.0], "[1-21]": [0.0, -1.0, 0.0]}, "atoms_A": [["Al", 1.405, 0.811, 7.396], ["Al", 2.89, 3.382, 7.396], ["Al", 4.374, 0.811, 7.396], ["Sc", 5.779, 3.337, 7.531], ["Al", 7.224, 4.171, 9.85], ["Al", 5.779, 1.668, 9.85], ["Al", 4.334, 4.171, 9.85], ["Sc", 2.89, 1.668, 9.85], ["Al", 4.374, 2.525, 12.304], ["Al", 2.89, -0.046, 12.304], ["Al", 1.405, 2.525, 12.304], ["Sc", 0.0, 0.0, 12.169]]}, "notes_on_the_results": {"doubts": ["In r²SCAN, PBEsol and RPBE the conductance changes by over half within 0.1 eV of the chemical potential, so a small error in the levels would move it much."]}, "run_times": ["r²SCAN relaxation of a bulk crystal, in VASP (4 atoms): 21 s on 16 vCPUs (AMD EPYC).", "r²SCAN bands of a bulk crystal, in VASP (4 atoms): 249 s on 32 vCPUs (Intel Xeon).", "PBEsol relaxation of a bulk crystal, in VASP, 2 runs (4 atoms): 11 to 19 s each on 16 vCPUs (AMD EPYC).", "PBEsol bands of a bulk crystal, in VASP (4 atoms): 132 s on 32 vCPUs (AMD EPYC).", "RPBE relaxation of a bulk crystal, in VASP, 2 runs (4 atoms): 11 to 17 s each on 16 vCPUs (AMD EPYC).", "RPBE bands of a bulk crystal, in VASP (4 atoms): 50 s on 32 vCPUs (AMD EPYC).", "PBEsol relaxation of a film, in VASP, 2 runs (12 atoms): 53 to 333 s each on 16 vCPUs (AMD EPYC).", "r²SCAN relaxation of a film, in VASP (12 atoms): 182 s on 16 vCPUs (Intel Xeon).", "r²SCAN single point of a film, in VASP, 2 runs (12 atoms): 211 to 320 s each on 16 vCPUs (AMD EPYC, Intel Xeon).", "r²SCAN bands of a film, in VASP (12 atoms): 1,647 s on 16 vCPUs (AMD EPYC).", "r²SCAN single point of a bulk crystal, in VASP (4 atoms): 198 s on 16 vCPUs (AMD EPYC).", "PBEsol bands of a film, in VASP (12 atoms): 2,171 s on 16 vCPUs (AMD EPYC).", "PBEsol single point of a bulk crystal, in VASP (4 atoms): 56 s on 16 vCPUs (AMD EPYC).", "RPBE bands of a film, in VASP (12 atoms): 1,480 s on 16 vCPUs (Intel Xeon).", "RPBE single point of a bulk crystal, in VASP (4 atoms): 57 s on 16 vCPUs (Intel Xeon)."]}